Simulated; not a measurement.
{"formula": "Cu2CdSnTe2S2", "space_group": "Fmm2", "property": "point defect", "of": {"defect": "Sb on Sn's site"}, "method": {"name": "r²SCAN+rVV10 supercell at one k-point, searched from several starting structures in PBEsol, corrected for its size, and set against HSE06's band edges", "program": "VASP 6.6.1, with our DFT code for the band edges and the permittivity, and pydefect 0.10.1 for the correction", "known_error": "Twenty donors' levels were 0.15 eV from measured ones on average, but the seven deeper than 0.1 eV were 0.4 off and the worst 1.4; formation energies were 0.5 eV off for Schottky and Frenkel pairs, nearly all in halides, and a like calculation of neutral oxygen vacancies was 0.8 eV off; those tests had no host whose gap r²SCAN closes."}, "notes": ["Charges from +1 to −1 were calculated, in a supercell of 48 atoms whose images lie 11.0 Å apart. There, at one mean-value k-point, away from Γ, VASP relaxed eleven defect structures with PBEsol, and then, with r²SCAN+rVV10, the best at each charge that the defect held. A relaxation stops, often at its first step in the second functional, once it is predicted to gain under 4 meV more in the first or 8 meV in the second, and that gain is counted. One that runs out of steps may have up to 50 meV left. The size correction (after Kumagai and Oba) uses a static permittivity of 12.0 to 13.9 by axis, from our DFT code's perturbation theory with r²SCAN. That functional gives this crystal a direct gap of only 0.06 eV, so the permittivity is a rough one, from a coarse k-mesh that avoids the points of high symmetry.", "The remaining notes are on the crystal's structure and ground state.", "r²SCAN+rVV10 puts Cu's and Ag's filled d levels too high, so such a compound's gap is typically 0.6 to 1.1 eV too narrow, and can close."], "caution": "Some of these results are doubtful; see the notes after them.", "values": {"host_band_gap_eV": 0.56, "stable_charges": [1, 0, -1], "transition_levels": [{"charges": "+1/0", "above_valence_band_eV": 0.27, "below_conduction_band_eV": 0.29}, {"charges": "0/-1", "above_valence_band_eV": 0.47, "below_conduction_band_eV": 0.09}], "formation_energy_with_fermi_level_at_valence_band_top_eV": {"+1": 0.56, "0": 0.83, "-1": 1.3}, "formation_energy_with_fermi_level_in_mid_gap_eV": 0.83, "growth_for_these_energies": {"favours_the_defect": "most", "chemical_potentials_from_elements_at_0_K_eV": {"Sb": 0.0, "Sn": -0.35}, "in_equilibrium_with": ["the phases into which the crystal would decompose, in its place", "elemental Cu", "solid SnTe from the Materials Project", "solid Cu₅Sn₂Te₇ from the Materials Project", "solid SnSb₆Te₁₀ (structure by analogy)"]}, "unpaired_electrons": {"+1": 0, "0": 1, "-1": 0}, "capture_of_a_carrier": {"charge_before": 1, "captures": "electron", "zero_phonon_line_eV": 0.29, "relaxation_energy_eV": 0.19, "mean_phonon_energy_meV": 24, "huang_rhys_factor": 7.7, "classical_barrier_to_nonradiative_capture_eV": 0.01, "emission_peak_if_radiative_eV": null, "emission_width_at_300_K_eV": null}}, "structure": {"cell": {"a": 8.31, "b": 8.333, "c": 11.581}, "sites": [["Cu", "8b", 0.25, 0.25, 0], ["Cd", "4a", 0, 0, 0.2059], ["Sn", "4a", 0, 0, 0.7189], ["Te", "8c", 0, 0.247, 0.3694], ["S", "8d", 0.2372, 0, 0.5879]], "relaxed_in": "r²SCAN+rVV10", "starting_structure": "a calculated one from the Open Quantum Materials Database"}, "ground_state": {"method": "r²SCAN+rVV10", "program": "our DFT code", "energy_above_hull_meV_per_atom": 58, "magnetic_order": "none"}, "notes_on_the_results": {"notes": ["Aligned by the mean electrostatic potential, HSE06's valence-band top lies 0.43 eV below r²SCAN+rVV10's, and its conduction-band bottom 0.09 eV above r²SCAN+rVV10's, whose gap is 0.04 eV with the supercell's settings. Since its bands meet or nearly do, r²SCAN+rVV10's edges needn't be the same states as HSE06's, so whatever rests on them is rough. Spin–orbit coupling is left out, and may narrow that gap by up to a few tenths of an eV. Unless it is said below, a deep level stays put while those edges move, so its depth changes by that edge's shift.", "At a charge of +1, it has 2 S at 2.54 Å and 2 Te at 2.76 Å, where Sn had 2 S at 2.49 Å and 2 Te at 2.73 Å. At a charge of 0, with one unpaired electron and 53% of the atoms' spin on two S, one Sb and one Te, it has 2 S at 2.62 to 2.65 Å and 2 Te at 2.80 Å, where Sn had 2 S at 2.49 Å and 2 Te at 2.73 Å. At a charge of −1, it has 2 S at 2.68 to 2.74 Å and 2 Te at 2.87 Å, where Sn had 2 S at 2.49 Å and 2 Te at 2.73 Å, and lies 0.4 Å off the site.", "These energies put the crystal 58 meV per atom above its competing phases of other formulas, so it is taken as level with them, which narrows the chemical potentials' range or fixes them.", "At a charge of +1 the defect can capture an electron from the conduction-band bottom, which frees 0.29 eV. The atoms then move, by 4.0 amu^½ Å in mass-weighted distance, and give 0.19 eV to phonons, so the emission peaks at 0.10 eV. Of that relaxation, 0.03 eV is the correction for the cell's size, mostly for the ions' polarisation beyond it. The motion and its forces are only those within the cell. By the forces that set off that motion, the phonons' mean energy is 24 meV, and so the Huang–Rhys factor is 7.7. That makes the band 0.16 eV wide at half its height in the cold, and 0.24 eV at 300 K. The two states' parabolas cross 0.01 eV up, which is the classical barrier to capture without light. Any error in HSE06's gap passes into these energies. Stiff modes rule the phonons' mean energy, so the Huang–Rhys factor is a lower bound. By these energies so much of what the capture frees goes to phonons that it would hardly give light, so its peak and width are only for information. In our tests in GaN, this method's emission peaks were 0.15 to 0.9 eV too low.", "Not every starting structure settled in the search for a distortion that traps an electron at a charge of +1, so a lower state at a charge of 0 may have been missed.", "No growth is in equilibrium with so unstable a crystal. Its own atoms' chemical potentials are on average 0.06 eV higher than those that are used, and one element's may be many times that, which would shift the formation energies, but not the levels.", "The level (+1/0) lies inside r²SCAN's own valence band, and would leave the gap if it moved with that edge to HSE06's. The depth of the level (0/−1) is nearly all the valence-band top's move to HSE06's and the size correction, so it may in truth be shallow. The level (0/−1) lies so near the conduction-band bottom that the charge −1 may not be stable. The charge 0 is stable by only 0.10 eV, which is within this method's error, so it may not be stable at all. Only the nearest neighbours are listed, so longer bonds may be left out."]}, "run_times": {"this_property": ["Our DFT code, r²SCAN single point, 2 runs (8 atoms): 5 s (4×4×4 k-mesh) and 51 s (432 k-points) on 4 vCPUs.", "Our DFT code, r²SCAN single point with band energies, 4 runs (8 atoms): from 8 s (5×5×5 k-mesh, bands at 4 k-points) to 50 s (245 k-points, bands at 183 k-points) on 4 vCPUs, summing to 96 s.", "Our DFT code, HSE06 single point with band energies, 2 runs (8 atoms, 75 k-points): 56 s (bands at 4 k-points) and 86 s (bands at 2 k-points) on 16 vCPUs.", "Our DFT code, HSE06 single point (8 atoms, 75 k-points): 65 s on 16 vCPUs (Intel Xeon).", "Our DFT code, r²SCAN DFPT permittivity and Born charges with their ground state (8 atoms, 45 k-points): 9.7 min on 4 vCPUs (Intel Xeon Platinum 8488C).", "Our DFT code, r²SCAN DFPT Γ-point phonons with their ground state (8 atoms, 45 k-points): 7.8 min on 16 vCPUs (AMD EPYC).", "pydefect, finite-size charge corrections, 11 runs: 2 to 3 s each on 4 vCPUs, summing to 24 s.", "Its runs, timed or not, include those on the perfect crystal, and any on an element, but not those behind its hull of competing phases."]}}